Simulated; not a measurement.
{"series": "on α-cristobalite SiO₂(101) with 4.9 single silanols per nm²: MCl₃ binds at O–H and loses Cl as HCl", "what_changes": "the central atom M", "about": "These values are gathered from the members' own records, and the series may have further members that aren't given here. A pair of members is compared in the methods that have both. The methods disagree on it if two put it in opposite orders, each by more than any stated margin, and it's otherwise too close to tell if one is within that margin. Signs are counted likewise. A percentage is null where the mean size is within the margin. Agreement between methods doesn't show that they're right.", "quantities": [{"quantity": "the barrier from the lowest earlier minimum on the surface to the saddle, in eV", "methods_and_checks": ["Plane-wave PAW DFT on slabs in the DFT code, with no zero-point terms. A learned potential proposed the structures, r²SCAN+rVV10 converged them, and any other method is a single point on those. This sort of step missed our check against measurements. Against 4 measured apparent activation energies, of silanes with silica's OH and of water with Al–CH₃, with zero-point terms added, r²SCAN+rVV10 was off by 0.27 eV on average (31% of their mean size), and too low in 2. On the same structures the error was 0.26 eV (30%) in HSE06-D3(BJ), 0.28 eV (33%) in rev-vdW-DF2, 0.48 eV (56%) in RPBE. Of 5 differences over 0.3 eV between those cases, r²SCAN+rVV10 had the right sign in 3, and was off by 0.45 eV (55%) on average. One reference was measured in supercritical CO₂, and one is our slope through two measured rates. No barrier of a metal precursor, or on a nitride, was checked. As a rough test of energies, one molecule's ligand exchanges in r²SCAN+rVV10 released this share of a whole cycle's measured heat, which includes the film's condensation: 72% for Al₂O₃. RPBE has no dispersion term, so can put a state that dispersion binds, as it does a large adsorbed molecule, far too high. The methods' agreement is therefore also counted without it. A value “on a cluster” is a hybrid's on the slab, corrected to the named method on a cluster that is cut from it, and so isn't independent of that hybrid's."], "members": [{"member": "Al (monomer)", "note": "Its own record lists a doubt.", "r²SCAN+rVV10": 0.6, "CCSD(T) on a cluster": 0.7, "HSE06-D3(BJ)": 0.62, "rev-vdW-DF2": 0.59, "RPBE": 0.8, "ωB97M-V": 0.67}, {"member": "B", "note": "Its own record lists a doubt.", "r²SCAN+rVV10": 0.35, "CCSD(T) on a cluster": 0.41, "HSE06-D3(BJ)": 0.39, "rev-vdW-DF2": 0.35, "RPBE": 0.55, "ωB97M-V": 0.38}, {"member": "Sb", "r²SCAN+rVV10": 0.56, "CCSD(T) on a cluster": 0.67, "HSE06-D3(BJ)": 0.62, "rev-vdW-DF2": 0.56, "RPBE": 0.85, "ωB97M-V": 0.63}], "agreement": {"margin": 0.03, "all methods but CCSD(T) on a cluster and RPBE": {"on_each_member's_sign": {"agree": 3, "disagree": 0}, "on_each_pair's_order": {"agree": 2, "disagree": 0, "too_close_to_tell": 1}}, "all methods": {"on_each_member's_sign": {"agree": 3, "disagree": 0}, "on_each_pair's_order": {"agree": 2, "disagree": 1}}, "HSE06-D3(BJ) against r²SCAN+rVV10": {"on_each_member's_sign": {"agree": 3, "disagree": 0}, "on_each_pair's_order": {"agree": 2, "disagree": 0, "too_close_to_tell": 1}, "mean_difference": 0.04, "mean_absolute_difference_as_percent_of_the_mean_size": 7.9, "mean_absolute_difference_in_changes_between_members_as_percent_of_their_mean_size": 16.0}, "rev-vdW-DF2 against r²SCAN+rVV10": {"on_each_member's_sign": {"agree": 3, "disagree": 0}, "on_each_pair's_order": {"agree": 2, "disagree": 0, "too_close_to_tell": 1}, "mean_difference": -0.00333, "mean_absolute_difference_as_percent_of_the_mean_size": 0.7, "mean_absolute_difference_in_changes_between_members_as_percent_of_their_mean_size": 4.0}, "ωB97M-V against r²SCAN+rVV10": {"on_each_member's_sign": {"agree": 3, "disagree": 0}, "on_each_pair's_order": {"agree": 3, "disagree": 0}, "mean_difference": 0.0567, "mean_absolute_difference_as_percent_of_the_mean_size": 11.3, "mean_absolute_difference_in_changes_between_members_as_percent_of_their_mean_size": 16.0}, "CCSD(T) on a cluster against r²SCAN+rVV10": {"on_each_member's_sign": {"agree": 3, "disagree": 0}, "on_each_pair's_order": {"agree": 2, "disagree": 0, "too_close_to_tell": 1}, "mean_difference": 0.09, "mean_absolute_difference_as_percent_of_the_mean_size": 17.9, "mean_absolute_difference_in_changes_between_members_as_percent_of_their_mean_size": 20.0}, "RPBE against r²SCAN+rVV10": {"on_each_member's_sign": {"agree": 3, "disagree": 0}, "on_each_pair's_order": {"agree": 2, "disagree": 1}, "mean_difference": 0.23, "mean_absolute_difference_as_percent_of_the_mean_size": 45.7, "mean_absolute_difference_in_changes_between_members_as_percent_of_their_mean_size": 36.0}}}, {"quantity": "the largest rise on the whole way from the reactants to the products, any desorption included, in eV", "methods_and_checks": ["Plane-wave PAW DFT on slabs in the DFT code, with no zero-point terms. A learned potential proposed the structures, r²SCAN+rVV10 converged them, and any other method is a single point on those. This sort of step missed our check against measurements. Against 4 measured apparent activation energies, of silanes with silica's OH and of water with Al–CH₃, with zero-point terms added, r²SCAN+rVV10 was off by 0.27 eV on average (31% of their mean size), and too low in 2. On the same structures the error was 0.26 eV (30%) in HSE06-D3(BJ), 0.28 eV (33%) in rev-vdW-DF2, 0.48 eV (56%) in RPBE. Of 5 differences over 0.3 eV between those cases, r²SCAN+rVV10 had the right sign in 3, and was off by 0.45 eV (55%) on average. One reference was measured in supercritical CO₂, and one is our slope through two measured rates. No barrier of a metal precursor, or on a nitride, was checked. As a rough test of energies, one molecule's ligand exchanges in r²SCAN+rVV10 released this share of a whole cycle's measured heat, which includes the film's condensation: 72% for Al₂O₃. RPBE has no dispersion term, so can put a state that dispersion binds, as it does a large adsorbed molecule, far too high. The methods' agreement is therefore also counted without it. A value “on a cluster” is a hybrid's on the slab, corrected to the named method on a cluster that is cut from it, and so isn't independent of that hybrid's."], "members": [{"member": "Al (monomer)", "note": "Its own record lists a doubt.", "r²SCAN+rVV10": 0.6, "CCSD(T) on a cluster": 0.7, "HSE06-D3(BJ)": 0.62, "rev-vdW-DF2": 0.59, "RPBE": 0.8, "ωB97M-V": 0.67}, {"member": "B", "note": "Its own record lists a doubt.", "r²SCAN+rVV10": 0.45, "CCSD(T) on a cluster": 0.41, "HSE06-D3(BJ)": 0.44, "rev-vdW-DF2": 0.4, "RPBE": 0.71, "ωB97M-V": 0.38}, {"member": "Sb", "r²SCAN+rVV10": 0.88, "CCSD(T) on a cluster": 0.75, "HSE06-D3(BJ)": 0.9, "rev-vdW-DF2": 0.87, "RPBE": 0.93, "ωB97M-V": 0.81}], "agreement": {"margin": 0.03, "all methods but CCSD(T) on a cluster and RPBE": {"on_each_member's_sign": {"agree": 3, "disagree": 0}, "on_each_pair's_order": {"agree": 3, "disagree": 0}}, "all methods": {"on_each_member's_sign": {"agree": 3, "disagree": 0}, "on_each_pair's_order": {"agree": 3, "disagree": 0}}, "HSE06-D3(BJ) against r²SCAN+rVV10": {"on_each_member's_sign": {"agree": 3, "disagree": 0}, "on_each_pair's_order": {"agree": 3, "disagree": 0}, "mean_difference": 0.01, "mean_absolute_difference_as_percent_of_the_mean_size": 2.6, "mean_absolute_difference_in_changes_between_members_as_percent_of_their_mean_size": 7.0}, "rev-vdW-DF2 against r²SCAN+rVV10": {"on_each_member's_sign": {"agree": 3, "disagree": 0}, "on_each_pair's_order": {"agree": 3, "disagree": 0}, "mean_difference": -0.0233, "mean_absolute_difference_as_percent_of_the_mean_size": 3.6, "mean_absolute_difference_in_changes_between_members_as_percent_of_their_mean_size": 9.3}, "ωB97M-V against r²SCAN+rVV10": {"on_each_member's_sign": {"agree": 3, "disagree": 0}, "on_each_pair's_order": {"agree": 3, "disagree": 0}, "mean_difference": -0.0233, "mean_absolute_difference_as_percent_of_the_mean_size": 10.9, "mean_absolute_difference_in_changes_between_members_as_percent_of_their_mean_size": 32.6}, "CCSD(T) on a cluster against r²SCAN+rVV10": {"on_each_member's_sign": {"agree": 3, "disagree": 0}, "on_each_pair's_order": {"agree": 3, "disagree": 0}, "mean_difference": -0.0233, "mean_absolute_difference_as_percent_of_the_mean_size": 14.0, "mean_absolute_difference_in_changes_between_members_as_percent_of_their_mean_size": 53.5}, "RPBE against r²SCAN+rVV10": {"on_each_member's_sign": {"agree": 3, "disagree": 0}, "on_each_pair's_order": {"agree": 3, "disagree": 0}, "mean_difference": 0.17, "mean_absolute_difference_as_percent_of_the_mean_size": 26.4, "mean_absolute_difference_in_changes_between_members_as_percent_of_their_mean_size": 48.8}}}, {"quantity": "the saddle's energy from the gas, in eV", "methods_and_checks": ["Plane-wave PAW DFT on slabs in the DFT code, with no zero-point terms. A learned potential proposed the structures, r²SCAN+rVV10 converged them, and any other method is a single point on those. This sort of step missed our check against measurements. Against 4 measured apparent activation energies, of silanes with silica's OH and of water with Al–CH₃, with zero-point terms added, r²SCAN+rVV10 was off by 0.27 eV on average (31% of their mean size), and too low in 2. On the same structures the error was 0.26 eV (30%) in HSE06-D3(BJ), 0.28 eV (33%) in rev-vdW-DF2, 0.48 eV (56%) in RPBE. Of 5 differences over 0.3 eV between those cases, r²SCAN+rVV10 had the right sign in 3, and was off by 0.45 eV (55%) on average. One reference was measured in supercritical CO₂, and one is our slope through two measured rates. No barrier of a metal precursor, or on a nitride, was checked. As a rough test of energies, one molecule's ligand exchanges in r²SCAN+rVV10 released this share of a whole cycle's measured heat, which includes the film's condensation: 72% for Al₂O₃. RPBE has no dispersion term, so can put a state that dispersion binds, as it does a large adsorbed molecule, far too high. The methods' agreement is therefore also counted without it. A value “on a cluster” is a hybrid's on the slab, corrected to the named method on a cluster that is cut from it, and so isn't independent of that hybrid's."], "members": [{"member": "Al (monomer)", "note": "Its own record lists a doubt.", "r²SCAN+rVV10": -1.11, "CCSD(T) on a cluster": -0.97, "HSE06-D3(BJ)": -1.14, "rev-vdW-DF2": -0.93, "RPBE": -0.05, "ωB97M-V": -1.01}, {"member": "B", "note": "Its own record lists a doubt.", "r²SCAN+rVV10": -0.32, "CCSD(T) on a cluster": -0.26, "HSE06-D3(BJ)": -0.35, "rev-vdW-DF2": -0.23, "RPBE": 0.71, "ωB97M-V": -0.33}, {"member": "Sb", "r²SCAN+rVV10": -0.11, "CCSD(T) on a cluster": 0.0, "HSE06-D3(BJ)": -0.17, "rev-vdW-DF2": -0.03, "RPBE": 0.93, "ωB97M-V": -0.05}], "agreement": {"margin": 0.03, "all methods but CCSD(T) on a cluster and RPBE": {"on_each_member's_sign": {"agree": 2, "disagree": 0, "too_close_to_tell": 1}, "on_each_pair's_order": {"agree": 3, "disagree": 0}}, "all methods": {"on_each_member's_sign": {"agree": 1, "disagree": 2}, "on_each_pair's_order": {"agree": 3, "disagree": 0}}, "HSE06-D3(BJ) against r²SCAN+rVV10": {"on_each_member's_sign": {"agree": 3, "disagree": 0}, "on_each_pair's_order": {"agree": 3, "disagree": 0}, "mean_difference": -0.04, "mean_absolute_difference_as_percent_of_the_mean_size": 7.8, "mean_absolute_difference_in_changes_between_members_as_percent_of_their_mean_size": 3.0}, "rev-vdW-DF2 against r²SCAN+rVV10": {"on_each_member's_sign": {"agree": 2, "disagree": 0, "too_close_to_tell": 1}, "on_each_pair's_order": {"agree": 3, "disagree": 0}, "mean_difference": 0.117, "mean_absolute_difference_as_percent_of_the_mean_size": 22.7, "mean_absolute_difference_in_changes_between_members_as_percent_of_their_mean_size": 10.0}, "ωB97M-V against r²SCAN+rVV10": {"on_each_member's_sign": {"agree": 3, "disagree": 0}, "on_each_pair's_order": {"agree": 3, "disagree": 0}, "mean_difference": 0.05, "mean_absolute_difference_as_percent_of_the_mean_size": 11.0, "mean_absolute_difference_in_changes_between_members_as_percent_of_their_mean_size": 11.0}, "CCSD(T) on a cluster against r²SCAN+rVV10": {"on_each_member's_sign": {"agree": 2, "disagree": 0, "too_close_to_tell": 1}, "on_each_pair's_order": {"agree": 3, "disagree": 0}, "mean_difference": 0.103, "mean_absolute_difference_as_percent_of_the_mean_size": 20.1, "mean_absolute_difference_in_changes_between_members_as_percent_of_their_mean_size": 8.0}, "RPBE against r²SCAN+rVV10": {"on_each_member's_sign": {"agree": 1, "disagree": 2}, "on_each_pair's_order": {"agree": 3, "disagree": 0}, "mean_difference": 1.04, "mean_absolute_difference_as_percent_of_the_mean_size": 203.2, "mean_absolute_difference_in_changes_between_members_as_percent_of_their_mean_size": 3.0}}}, {"quantity": "the adsorption energy, in eV", "methods_and_checks": ["Plane-wave PAW DFT on slabs in the DFT code, with no zero-point terms. A learned potential proposed the structures, r²SCAN+rVV10 converged them, and any other method is a single point on those. This sort of step missed our check against measurements. Against 4 measured apparent activation energies, of silanes with silica's OH and of water with Al–CH₃, with zero-point terms added, r²SCAN+rVV10 was off by 0.27 eV on average (31% of their mean size), and too low in 2. On the same structures the error was 0.26 eV (30%) in HSE06-D3(BJ), 0.28 eV (33%) in rev-vdW-DF2, 0.48 eV (56%) in RPBE. Of 5 differences over 0.3 eV between those cases, r²SCAN+rVV10 had the right sign in 3, and was off by 0.45 eV (55%) on average. One reference was measured in supercritical CO₂, and one is our slope through two measured rates. No barrier of a metal precursor, or on a nitride, was checked. As a rough test of energies, one molecule's ligand exchanges in r²SCAN+rVV10 released this share of a whole cycle's measured heat, which includes the film's condensation: 72% for Al₂O₃. RPBE has no dispersion term, so can put a state that dispersion binds, as it does a large adsorbed molecule, far too high. The methods' agreement is therefore also counted without it. A value “on a cluster” is a hybrid's on the slab, corrected to the named method on a cluster that is cut from it, and so isn't independent of that hybrid's."], "members": [{"member": "Al (monomer)", "note": "Its own record lists a doubt.", "r²SCAN+rVV10": -1.72, "CCSD(T) on a cluster": -1.67, "HSE06-D3(BJ)": -1.77, "rev-vdW-DF2": -1.52, "RPBE": -0.85, "ωB97M-V": -1.68}, {"member": "B", "note": "Its own record lists a doubt.", "r²SCAN+rVV10": -0.67, "CCSD(T) on a cluster": -0.67, "HSE06-D3(BJ)": -0.74, "rev-vdW-DF2": -0.58, "RPBE": 0.15, "ωB97M-V": -0.71}, {"member": "Sb", "r²SCAN+rVV10": -0.67, "CCSD(T) on a cluster": -0.67, "HSE06-D3(BJ)": -0.8, "rev-vdW-DF2": -0.6, "RPBE": 0.09, "ωB97M-V": -0.68}], "agreement": {"margin": 0.03, "all methods but CCSD(T) on a cluster and RPBE": {"on_each_member's_sign": {"agree": 3, "disagree": 0}, "on_each_pair's_order": {"agree": 2, "disagree": 0, "too_close_to_tell": 1}}, "all methods": {"on_each_member's_sign": {"agree": 1, "disagree": 2}, "on_each_pair's_order": {"agree": 2, "disagree": 0, "too_close_to_tell": 1}}, "HSE06-D3(BJ) against r²SCAN+rVV10": {"on_each_member's_sign": {"agree": 3, "disagree": 0}, "on_each_pair's_order": {"agree": 2, "disagree": 0, "too_close_to_tell": 1}, "mean_difference": -0.0833, "mean_absolute_difference_as_percent_of_the_mean_size": 8.2, "mean_absolute_difference_in_changes_between_members_as_percent_of_their_mean_size": 7.6}, "rev-vdW-DF2 against r²SCAN+rVV10": {"on_each_member's_sign": {"agree": 3, "disagree": 0}, "on_each_pair's_order": {"agree": 2, "disagree": 0, "too_close_to_tell": 1}, "mean_difference": 0.12, "mean_absolute_difference_as_percent_of_the_mean_size": 11.8, "mean_absolute_difference_in_changes_between_members_as_percent_of_their_mean_size": 12.4}, "ωB97M-V against r²SCAN+rVV10": {"on_each_member's_sign": {"agree": 3, "disagree": 0}, "on_each_pair's_order": {"agree": 2, "disagree": 0, "too_close_to_tell": 1}, "mean_difference": -0.00333, "mean_absolute_difference_as_percent_of_the_mean_size": 2.9, "mean_absolute_difference_in_changes_between_members_as_percent_of_their_mean_size": 7.6}, "CCSD(T) on a cluster against r²SCAN+rVV10": {"on_each_member's_sign": {"agree": 3, "disagree": 0}, "on_each_pair's_order": {"agree": 2, "disagree": 0, "too_close_to_tell": 1}, "mean_difference": 0.0167, "mean_absolute_difference_as_percent_of_the_mean_size": 1.6, "mean_absolute_difference_in_changes_between_members_as_percent_of_their_mean_size": 4.8}, "RPBE against r²SCAN+rVV10": {"on_each_member's_sign": {"agree": 1, "disagree": 2}, "on_each_pair's_order": {"agree": 2, "disagree": 0, "too_close_to_tell": 1}, "mean_difference": 0.817, "mean_absolute_difference_as_percent_of_the_mean_size": 80.1, "mean_absolute_difference_in_changes_between_members_as_percent_of_their_mean_size": 10.5}}}, {"quantity": "the reaction energy, in eV", "methods_and_checks": ["Plane-wave PAW DFT on slabs in the DFT code, with no zero-point terms. A learned potential proposed the structures, r²SCAN+rVV10 converged them, and any other method is a single point on those. This sort of step missed our check against measurements. Against 4 measured apparent activation energies, of silanes with silica's OH and of water with Al–CH₃, with zero-point terms added, r²SCAN+rVV10 was off by 0.27 eV on average (31% of their mean size), and too low in 2. On the same structures the error was 0.26 eV (30%) in HSE06-D3(BJ), 0.28 eV (33%) in rev-vdW-DF2, 0.48 eV (56%) in RPBE. Of 5 differences over 0.3 eV between those cases, r²SCAN+rVV10 had the right sign in 3, and was off by 0.45 eV (55%) on average. One reference was measured in supercritical CO₂, and one is our slope through two measured rates. No barrier of a metal precursor, or on a nitride, was checked. As a rough test of energies, one molecule's ligand exchanges in r²SCAN+rVV10 released this share of a whole cycle's measured heat, which includes the film's condensation: 72% for Al₂O₃. RPBE has no dispersion term, so can put a state that dispersion binds, as it does a large adsorbed molecule, far too high. The methods' agreement is therefore also counted without it. A value “on a cluster” is a hybrid's on the slab, corrected to the named method on a cluster that is cut from it, and so isn't independent of that hybrid's."], "members": [{"member": "Al (monomer)", "note": "Its own record lists a doubt.", "r²SCAN+rVV10": -1.33, "CCSD(T) on a cluster": -1.37, "HSE06-D3(BJ)": -1.35, "rev-vdW-DF2": -1.19, "RPBE": -0.6, "ωB97M-V": -1.33}, {"member": "B", "note": "Its own record lists a doubt. In RPBE another of its products lies lower.", "r²SCAN+rVV10": -0.67, "HSE06-D3(BJ)": -0.71, "rev-vdW-DF2": -0.62, "RPBE": -0.24, "ωB97M-V": -0.73}, {"member": "Sb", "r²SCAN+rVV10": -0.03, "HSE06-D3(BJ)": -0.12, "rev-vdW-DF2": 0.04, "RPBE": 0.46, "ωB97M-V": -0.12}], "agreement": {"margin": 0.03, "all methods but CCSD(T) on a cluster and RPBE": {"on_each_member's_sign": {"agree": 2, "disagree": 1}, "on_each_pair's_order": {"agree": 3, "disagree": 0}}, "all methods": {"on_each_member's_sign": {"agree": 2, "disagree": 1}, "on_each_pair's_order": {"agree": 3, "disagree": 0}}, "HSE06-D3(BJ) against r²SCAN+rVV10": {"on_each_member's_sign": {"agree": 2, "disagree": 0, "too_close_to_tell": 1}, "on_each_pair's_order": {"agree": 3, "disagree": 0}, "mean_difference": -0.05, "mean_absolute_difference_as_percent_of_the_mean_size": 7.4, "mean_absolute_difference_in_changes_between_members_as_percent_of_their_mean_size": 5.4}, "rev-vdW-DF2 against r²SCAN+rVV10": {"on_each_member's_sign": {"agree": 2, "disagree": 0, "too_close_to_tell": 1}, "on_each_pair's_order": {"agree": 3, "disagree": 0}, "mean_difference": 0.0867, "mean_absolute_difference_as_percent_of_the_mean_size": 12.8, "mean_absolute_difference_in_changes_between_members_as_percent_of_their_mean_size": 6.9}, "ωB97M-V against r²SCAN+rVV10": {"on_each_member's_sign": {"agree": 2, "disagree": 0, "too_close_to_tell": 1}, "on_each_pair's_order": {"agree": 3, "disagree": 0}, "mean_difference": -0.05, "mean_absolute_difference_as_percent_of_the_mean_size": 7.4, "mean_absolute_difference_in_changes_between_members_as_percent_of_their_mean_size": 6.9}, "RPBE against r²SCAN+rVV10": {"on_each_member's_sign": {"agree": 2, "disagree": 0, "too_close_to_tell": 1}, "on_each_pair's_order": {"agree": 3, "disagree": 0}, "mean_difference": 0.55, "mean_absolute_difference_as_percent_of_the_mean_size": 81.3, "mean_absolute_difference_in_changes_between_members_as_percent_of_their_mean_size": 23.1}}}]}